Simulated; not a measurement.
{"formula": "Bi2O2(SO3)", "space_group": "P1", "property": "refractive index and optical absorption", "method": {"name": "r²SCAN with spin–orbit coupling, by independent particles, with the shift that would give HSE06's gap without the coupling, and without excitons, local fields or phonons", "program": "dft", "known_error": "In our tests it missed 15 measured gaps of compounds of Tl, Pb or Bi by 0.4 eV on average, mostly too low, and eight refractive indices were 4% too high."}, "notes": ["Each transition is smeared by 0.1 eV, which limits how well an onset is placed.", "Local fields, which are strong in a molecule or a molecular ion, would lower the index most along its bonds, and can halve the birefringence.", "The remaining notes are on the crystal's structure and ground state.", "With spin–orbit coupling a gap in r²SCAN is usually too narrow, so it needn't be nearer the real one than the gap without."], "structure": {"cell": {"a": 4.154, "b": 4.244, "c": 6.966, "alpha": 105.49, "beta": 99.94, "gamma": 91.96}, "sites": [["Bi", "1a", 0, 0, 0], ["Bi", "1a", 0.4468, 0.3031, 0.6461], ["S", "1a", 0.7728, 0.5713, 0.3531], ["O", "1a", 0.1379, 0.5208, 0.3791], ["O", "1a", 0.5254, 0.8237, 0.8094], ["O", "1a", 0.644, 0.3762, 0.128], ["O", "1a", 0.7464, 0.9236, 0.355], ["O", "1a", 1.0029, 0.3303, 0.8113]], "relaxed_in": "r²SCAN", "starting_structure": "a calculated one from the Alexandria database"}, "values": {"refractive_index_at_long_wavelengths": 2.28, "electronic_permittivity": 5.22, "refractive_index_at_589_nm": 2.4, "refractive_index_at_589_nm_by_polarisation": {"at 48° from c": 2.28, "at 32° from b": 2.4, "at 42° from c": 2.51}, "birefringence_at_long_wavelengths": 0.157, "birefringence_at_589_nm": 0.225, "abbe_number": 14, "onset_of_direct_absorption_at_1_per_μm_eV": 3.3, "onset_above_band_gap_eV": 0.71, "onset_of_direct_absorption_at_10_per_μm_eV": 3.51, "direct_absorption_at_589_nm_per_μm": 0, "efficiency_of_an_ideal_solar_cell_0.5_μm_thick_by_direct_absorption_percent": 1.7}, "ground_state": {"method": "r²SCAN", "program": "dft", "energy_above_hull_meV_per_atom": 102, "magnetic_order": "none"}, "notes_on_the_results": {"notes": ["Every transition is moved up by 0.69 eV, which without the coupling would make the least direct gap 3.82 eV, as in HSE06. The coupling narrows r²SCAN's least direct gap by 0.52 eV, to 2.61 eV, which the shift makes 3.30 eV. It narrows r²SCAN's band gap by 0.62 eV, and the same change turns the 3.22 eV in HSE06 into 2.59 eV.", "Some polarisation reaches 1 per μm at 3.30 eV, and at 3.53 eV all of them do, a spread of 0.23 eV. The first polarisation lies at 30° from c and the last at 59° from a, 87° apart.", "Up to 10 eV, the mean ε₂, smoothed, has peaks of 5.8 at 5.6 eV and 6.0 at 8.2 eV.", "Sunlight (AM1.5G) offers 5.1 mA/cm² above the band gap of 2.59 eV, of which a film 500 nm thick on a mirror, with no reflection at its front, absorbs 0.8 by direct transitions. With only the radiative loss of a perfect absorber with that gap, a film's efficiency would be 1.7%. With so indirect a gap a real film also absorbs with a phonon's help, as silicon does, and could be far more efficient.", "Without the coupling, by the same functional and shift, absorption would reach 1 per μm at 3.82 eV, which is 0.60 eV above its band gap of 3.22 eV; the spread between polarisations would be 0.56 eV; the index at 589 nm would be 2.30; the Abbe number would be 21.0; a film's efficiency would be 0.2%.", "The remaining notes are on the crystal's structure and ground state.", "Without spin–orbit coupling, a wide gap in r²SCAN of an oxide of Bi is typically within about 10% of the measured edge of absorption."]}, "run_times": {"this_property": ["r²SCAN single point (8 atoms, 90 k-points): 5 s on 4 vCPUs (AMD EPYC 9R45).", "HSE06 single point with band energies (8 atoms, 96 k-points, bands at 3 k-points): 16 s on 16 vCPUs (AMD EPYC).", "r²SCAN+SOC single point with band energies (8 atoms, 90 k-points, with a search for the band edges over many further k-points): 11 s on 16 vCPUs (AMD EPYC).", "r²SCAN+SOC single point with independent-particle optics (8 atoms, 120 k-points, 3,240-point k-mesh for the optics, 52 empty bands): 17 min on 16 vCPUs (AMD EPYC).", "r²SCAN single point with independent-particle optics (8 atoms, 120 k-points, 3,240-point k-mesh for the optics, 26 empty bands): 2.4 min on 16 vCPUs (AMD EPYC).", "r²SCAN single point with independent-particle optics (8 atoms, 168 k-points, 26 empty bands): 3.8 min on 4 vCPUs (AMD EPYC).", "Together these used 5.6 vCPU-hours."]}}